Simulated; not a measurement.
{"formula": "Mg2Ir5InSi2", "space_group": "P4/mbm", "property": "relaxed structure and formation energy", "method": {"name": "r²SCAN", "program": "our DFT code", "known_error": "On alloys and other crystals with few anions or none in our tests, it missed measured formation enthalpies by 0.05 eV per atom and volumes by 1.5% on average. Its competing phases and elements may have used any of our builds. Put on one zero, their energies agreed within 0.13 meV per atom in nine of ten, but about one magnetic run in fifty ended in another state."}, "notes": ["A learned potential took the relaxation's first steps, and DFT finished it. No distortion of lower symmetry was looked for, except any that an order of spins or orbitals brings, so the crystal may be unstable against one.", "The values with spin–orbit coupling rest on a further run, with no atom moved. All the others leave it out. In our tests on six compounds, our DFT code and VASP differed by 0.01 eV per atom on average in the coupling's effect on the formation energy.", "The hull is built from a list of measured and predicted phases of these elements, in the same method. Most of those were relaxed by a learned potential and then loosely by DFT, which in a few left the potential's cell as it was.", "In our tests the cohesive energies of 22 transition metals missed by 0.4 eV per atom on average, and a compound carries its elements' errors in proportion.", "The states at the Fermi level are averaged over about 0.1 eV.", "A label such as Ir1 counts that element's sites, in the structure's order.", "Our list of phases has no other structure of this formula, so none was compared."], "structure": {"cell": {"a": 9.516, "c": 3.415}, "sites": [["Mg", "4g", 0.1722, 0.6722, 0], ["Ir", "2c", 0, 0.5, 0.5], ["Ir", "8j", 0.0726, 0.2122, 0.5], ["In", "2a", 0, 0, 0], ["Si", "4g", 0.3724, 0.8724, 0]], "relaxed_in": "r²SCAN", "before_relaxation": {"source": "a calculated one from the Alexandria database", "space_group": "P4/mbm", "cell": {"a": 9.592, "c": 3.448}, "sites": [["Mg", "4g", 0.1725, 0.6725, 0], ["Ir", "2c", 0, 0.5, 0.5], ["Ir", "8j", 0.0731, 0.2119, 0.5], ["In", "2a", 0, 0, 0], ["Si", "4g", 0.3726, 0.8726, 0]]}}, "values": {"formation_energy_eV_per_atom": -0.537, "energy_above_hull_meV_per_atom": 46, "cohesive_energy_eV_per_atom": 5.61, "band_gap_eV": 0.0, "states_at_fermi_level_per_eV_per_atom": 0.29, "unenhanced_sommerfeld_coefficient_mJ_per_K2_per_mol_of_atoms": 0.68, "density_g_per_cm3": 12.68, "volume_Å3_per_atom": 15.46, "magnetic_order": "none", "formation_energy_with_spin_orbit_eV_per_atom": -0.51, "band_gap_with_spin_orbit_eV": 0.0, "states_at_fermi_level_with_spin_orbit_per_eV_per_atom": 0.3, "dimensions_of_bonding": 3, "is_polar": false, "nearest_neighbours_Å": {"Ir–Si": 2.35, "Mg–Si": 2.69, "Ir–In": 2.73}, "neighbours": {"Mg": "3 Si (1 at 2.69 and 2 at 2.88 Å), 10 Ir (2 at 2.88, 4 at 2.99 and 4 at 3.09 Å) and 2 Mg at 3.41 Å", "Ir1": "4 Si at 2.42 Å, 4 Ir at 2.83 Å and 4 Mg at 2.88 Å", "Ir2": "2 Si at 2.35 Å (93° apart), 2 In at 2.73 Å, 4 Ir (1 at 2.83, 1 at 2.90 and 2 at 3.02 Å) and 4 Mg (2 at 2.99 and 2 at 3.09 Å)", "In": "8 Ir at 2.73 Å [cube]", "Si": "6 Ir (4 at 2.35 and 2 at 2.42 Å) and 3 Mg (1 at 2.69 and 2 at 2.88 Å)"}, "shortest_distances_of_other_pairs_Å": {"In–In": 3.41, "Si–Si": 3.41, "Mg–In": 3.52, "In–Si": 3.75}, "lowest_mixture_of_other_formulas": [{"formula": "Mg2Ir3Si", "space_group": "Cmmm", "share_of_atoms": 0.407, "formation_energy_eV_per_atom": -0.611, "structure_is_by_analogy": true}, {"formula": "MgIr4Si2", "space_group": "Pnma", "share_of_atoms": 0.35, "formation_energy_eV_per_atom": -0.646, "structure_is_by_analogy": true}, {"formula": "IrIn2", "space_group": "Fm-3m", "share_of_atoms": 0.15, "formation_energy_eV_per_atom": -0.282, "structure_is_from": "Alexandria"}, {"formula": "Mg4Ir13Si9", "space_group": "Pmmn", "share_of_atoms": 0.093, "formation_energy_eV_per_atom": -0.713, "structure_is_by_analogy": true}], "energy_above_that_mixture_meV_per_atom": 46}, "notes_on_the_results": {"notes": ["The formation energy is relative to hcp Mg, fcc Ir, tetragonal In and diamond Si.", "No lower state came from starting with parallel spins.", "Its electrons could fill whole bands, but these overlap the next by at least 1.52 eV."]}, "run_times": {"relaxation_and_ground_state": ["The learned potential PET-MAD, first guess at the structure, which DFT may not use (20 atoms): 11 s on 4 vCPUs (Intel Xeon).", "Our DFT code, r²SCAN single point, 4 runs (20 atoms): from 17 s (108 k-points, light settings) to 37 s (108 k-points, spin-polarised, light settings) on 4 vCPUs (Intel Xeon), summing to 2.0 min.", "Our DFT code, r²SCAN single point (20 atoms, 288 k-points): 16 s on 16 vCPUs (Intel Xeon).", "Our DFT code, r²SCAN relaxation (20 atoms, 112 k-points, 5 steps): 15 s on 16 vCPUs (Intel Xeon).", "Our DFT code, r²SCAN single point with band energies (20 atoms, 144 k-points, bands at 102 k-points): 27 s on 16 vCPUs (Intel Xeon).", "Our DFT code, r²SCAN single point with density of states (20 atoms, 81 k-points, 648-point k-mesh for the density of states): 27 s on 16 vCPUs (Intel Xeon).", "Our DFT code, r²SCAN+SOC single point with density of states (20 atoms, 81 k-points, 648-point k-mesh for the density of states): 56 s on 16 vCPUs (Intel Xeon).", "Together these used 46 vCPU-minutes."]}}